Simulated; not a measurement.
{"formula": "Ag3IrF8", "space_group": "C2", "property": "Mössbauer parameters", "of": {"nucleus": "193Ir"}, "method": {"name": "r²SCAN", "program": "our DFT code", "known_error": "In our tests its isomer shifts missed 7 measured ones by 0.12 mm/s on average, of a range of 2.5, but none was in an alloy."}, "notes": ["The parameters are for atoms at rest. They are calculated with harder PAW data than usual. Velocities are for the γ ray of 73 keV. The splitting has the sign of eQVzz, for the ground level's tabulated quadrupole moment Q of +751 mb (Stone, IAEA, INDC(NDS)-0833, 2021). A site's number counts its element's sites in the structure's order.", "The hyperfine field rests on the calculated magnetic order, leaves out its orbital and dipolar parts, which can be as large, and isn't given as a value. It has hardly been tested at this nucleus, and may be several times off.", "The isomer shift is against Ir metal, from the density at the nucleus by a straight line that is fitted to the measured shifts of 7 sites. So few sites make the known error itself unsure, and five of them are complex ions, which we calculated in salts of our own choice. We have compared this nucleus's splitting with measurement in only one oxide, where they agreed.", "Spin–orbit coupling is left out, which can move the gradients at and beside Ir. In our tests it moved some heavy elements' by next to nothing, and Bi's in Bi₂Se₃ by over half.", "The gradients are those of the magnetic state, whose order, uneven filling of the orbitals or slight distortion can give a site a gradient or an asymmetry that the structure's symmetry forbids.", "In our repeats, our DFT code's and VASP's largest splittings of this nucleus differed by over a quarter in 8 of 34 crystals.", "The gradient at Ir depends on how its open d shell is filled, which spin–orbit coupling, left out here, can change. In our tests on four salts of Fe with nearly degenerate d orbitals, the splittings were mostly 1.6 to 3 times too large.", "Where the asymmetry is near 1, the signs and Vzz's axis say little.", "The remaining notes are on the crystal's structure and ground state.", "Without a U, r²SCAN can turn an insulating oxide or halide with moments into a metal.", "The magnetic orders were compared without spin–orbit coupling, which is strong on Ir, and can change which is lowest.", "r²SCAN can give a metal moments that are too large, or that the real one lacks, and can choose the wrong order."], "caution": "The crystal's structure or ground state is in some doubt; see the notes after the results.", "structure": {"cell": {"a": 8.714, "b": 14.395, "c": 6.881, "beta": 124.66}, "sites": [["Ag", "2a", 0, 0, 0], ["Ag", "2a", 0, 0.4959, 0], ["Ag", "2b", 0, 0.3753, 0.5], ["Ag", "2b", 0, 0.8731, 0.5], ["Ag", "4c", 0.1772, 0.1014, 0.5059], ["Ir", "2a", 0, 0.247, 0], ["Ir", "2a", 0, 0.7545, 0], ["F", "4c", 0.0138, 0.2466, 0.2963], ["F", "4c", 0.0431, 0.7503, 0.3075], ["F", "4c", 0.0646, 0.9988, 0.7464], ["F", "4c", 0.0948, 0.4849, 0.366], ["F", "4c", 0.1755, 0.6539, 0.1105], ["F", "4c", 0.1772, 0.855, 0.123], ["F", "4c", 0.1794, 0.1482, 0.151], ["F", "4c", 0.1808, 0.3445, 0.1447]], "relaxed_in": "r²SCAN", "starting_structure": "a calculated one from the Alexandria database"}, "values": {"sites": {"Ir1": {"isomer_shift_mm_per_s": -1.49, "contact_hyperfine_field_T": null}, "Ir2": {"isomer_shift_mm_per_s": -1.34, "contact_hyperfine_field_T": null}}, "mean_isomer_shift_mm_per_s": -1.42}, "ground_state": {"method": "r²SCAN", "program": "our DFT code", "energy_above_hull_meV_per_atom": 30, "magnetic_order": "ferrimagnetic", "kind_of_order_is_decided_in_this_method": false}, "notes_on_the_results": {"notes": ["At Ir1 the calculation gives a contact hyperfine field of size 48.7 T.", "At Ir2 the calculation gives a contact hyperfine field of size 58.7 T.", "By Löwdin's projections, Ir1's d orbitals hold 6.69 electrons, and dxy + dx²−y² − (dxz + dyz)/2 − dz² is −0.42, with z along the axis of Vzz; Ir2's d orbitals hold 6.64 electrons, and dxy + dx²−y² − (dxz + dyz)/2 − dz² is −0.14, with z along the axis of Vzz. These counts move charge from anions to cations, so they compare only between sites with like neighbours, and to about 0.03 electron. A positive imbalance makes Vzz more positive, but uneven p orbitals, which aren't counted, often outweigh it.", "The remaining notes are on the crystal's structure and ground state.", "The crystal's relaxation began in space group C222 with 12 atoms in the primitive cell, and didn't keep that symmetry.", "The magnetic order is undecided, since the lowest states are too close to rank with confidence.", "Against the structure on which the magnetic orders were first compared, the lowest one's relaxation strains the crystal by up to 17.3% and shifts atoms by up to 1.16 Å.", "Relaxed from the crystal's structure, a start with parallel spins ends as low or lower, so the magnetic order is in doubt."]}, "run_times": {"this_property": ["Our DFT code, r²SCAN single point with electric field gradients, 2 runs (24 atoms, spin-polarised, 800 eV cutoff): 13 min (288 k-points) and 75 min (576 k-points) on 16 vCPUs (AMD EPYC).", "Our DFT code, r²SCAN single point (24 atoms, 288 k-points, spin-polarised): 7.0 min on 16 vCPUs (AMD EPYC).", "Together these used 25 vCPU-hours."]}}